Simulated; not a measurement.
{"formula": "Rb2NpI4Cl2", "space_group": "C2/m", "property": "electric field gradients and quadrupole couplings", "method": {"name": "r²SCAN+U (U = 1 eV on Np)", "program": "dft", "known_error": "In our tests on 74 crystals, none a known magnet or with a U, 83 quadrupole couplings lay typically 10% from the measured ones, but small ones can be far off, and in four salts with nearly degenerate d orbitals Fe's Mössbauer splittings were mostly 1.6 to 3 times too large."}, "notes": ["The gradients are for atoms at rest. Vzz is the tensor's principal value of largest size. A coupling is the size of eQVzz/h, for the isotope's tabulated quadrupole moment Q (Stone, IAEA, INDC(NDS)-0833, 2021).", "Spin–orbit coupling is left out, which can move the gradients at and beside Np and I. In our tests it moved some heavy elements' by next to nothing, and Bi's in Bi₂Se₃ by over half.", "The gradients are those of the magnetic state, whose order, uneven filling of the orbitals or slight distortion can give a site a gradient or an asymmetry that the structure's symmetry forbids. Where it makes a site's atoms differ, the largest is given. An NQR line leaves out the hyperfine field of that order, which would split it.", "The remaining notes are on the crystal's structure and ground state.", "The ground state's moments on neptunium are the spins alone, without the orbital moments that spin–orbit coupling brings. The real moments on neptunium, and their order, may be quite different, or they may vanish.", "r²SCAN+U can choose the wrong magnetic order, or give one to a crystal that really has none."], "caution": "The crystal's structure or ground state is in some doubt; see the notes after the results.", "structure": {"cell": {"a": 13.315, "b": 8.427, "c": 6.672, "beta": 99.29}, "sites": [["Rb", "4i", 0.3391, 0, 0.709], ["Np", "2a", 0, 0, 0], ["I", "8j", 0.1034, 0.2565, 0.7917], ["Cl", "4i", 0.1514, 0, 0.2946]], "relaxed_in": "r²SCAN+U (U = 1 eV on Np)", "starting_structure": "a calculated one from the Alexandria database"}, "values": {"sites": {"Rb": {"Vzz_1e21_V_per_m2": -1.12, "asymmetry": 0.62, "isotope": "87Rb", "quadrupole_coupling_size_MHz": 3.63, "highest_NQR_line_MHz": 1.93}, "Np": {"Vzz_1e21_V_per_m2": null}, "I": {"Vzz_1e21_V_per_m2": 17.4, "asymmetry": 0.45, "isotope": "127I", "quadrupole_coupling_size_MHz": 290, "highest_NQR_line_MHz": 83.8}, "Cl": {"Vzz_1e21_V_per_m2": 4.87, "asymmetry": 0.42, "Vzz_axis": "towards a neighbouring Np", "isotope": "35Cl", "quadrupole_coupling_size_MHz": 9.63, "highest_NQR_line_MHz": 4.95}}}, "ground_state": {"method": "r²SCAN+U", "program": "dft", "energy_above_hull_meV_per_atom": 42, "magnetic_order": "antiferromagnetic"}, "notes_on_the_results": {"notes": ["In 10²¹ V/m², Vzz comes out as −29.5 (asymmetry 0.03) at Np. That isn't given as a value, since the f shell may be partly filled, and this calculation can't be relied on for which of its orbitals are filled.", "By Löwdin's projections, Cl's p orbital along the axis of Vzz holds 1.74 electrons, and the two across it 1.85 each on average. These counts move charge from anions to cations, so they compare only between sites with like neighbours, and to about 0.03 electron. In our tests an imbalance of under 0.2 electron followed the gradient poorly.", "The remaining notes are on the crystal's structure and ground state.", "The electrons with a U may settle in several states, and this is the lowest that a search found in this cell."]}, "run_times": {"this_property": ["r²SCAN+U single point with electric field gradients (18 atoms, 72 k-points, spin-polarised): 99 s on 16 vCPUs (Intel Xeon).", "r²SCAN+U single point (18 atoms, 72 k-points, spin-polarised): 1.8 min on 16 vCPUs (Intel Xeon).", "Together these used 55 vCPU-minutes."]}}